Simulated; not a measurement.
{"formula": "Sc4Ni5Al", "space_group": "P4/mmm", "property": "orbital make-up of the electronic states", "method": {"name": "r²SCAN, with Löwdin's projections of the states", "program": "our DFT code", "known_error": "In our tests on 61 crystals, our DFT code and VASP agreed within 0.05 eV on a centre and 1 point on a share nine times in ten, but another choice of orbitals often changes a share by 10 to 60% of itself, and typically moves a centre by 0.1 eV, or by 0.3 for an early metal's d and 0.7 for a metal's p."}, "notes": ["Our DFT code projects the states on free atoms' orbitals, made orthogonal by Löwdin's method, and our own script averages over energy, so counts and shares are approximate.", "A shell's centre is the mean energy of the middle 80% of its filled states, over all its element's atoms, and its marks are the means around their 10% and 90% points. Its count includes its share of the bonds, so a formally empty shell has one too.", "Energies are from the Fermi level, and states are counted down to −12 eV, or −17 for Sc 3d and Al 3p. A shell may have gaps between its marks, so its centre is a mean and needn't be a level. Weight in a distant band can pull a mark far out, and the centre too.", "Densities of states are of both spins, and are converged to about 5%, except beside narrow peaks and in dips. Those at the Fermi level are averaged over about 0.1 eV, so beside a steep edge they take in its tail.", "The rest of the states lies in shells that aren't named, such as most elements' outer s, or in no orbital, as between the atoms. Most metals' empty p shells aren't projected on, so their neighbours' counts and shares take in part of that weight.", "The d shell of Sc is wide enough to take in part of the neighbours' states, so its weight in the filled states and at the Fermi level can be too high."], "structure": {"cell": {"a": 3.097, "c": 15.469}, "sites": [["Sc", "2g", 0, 0, 0.1036], ["Sc", "2g", 0, 0, 0.3095], ["Ni", "1c", 0.5, 0.5, 0], ["Ni", "2h", 0.5, 0.5, 0.2091], ["Ni", "2h", 0.5, 0.5, 0.4161], ["Al", "1b", 0, 0, 0.5]], "relaxed_in": "r²SCAN", "starting_structure": "a calculated one from the Alexandria database"}, "values": {"filled_shells": {"Sc 3d": {"electrons_per_atom": 2.0, "centre_eV": -2.26, "lower_mark_eV": -3.8, "upper_mark_eV": -0.5}, "Ni 3d": {"electrons_per_atom": 8.9, "centre_eV": -2.14, "lower_mark_eV": -3.1, "upper_mark_eV": -1.2}, "Al 3p": {"electrons_per_atom": 2.5, "centre_eV": -3.87, "lower_mark_eV": -7.1, "upper_mark_eV": -1.0}}, "states_at_the_fermi_level_per_eV_per_atom": 0.58, "mean_states_per_eV_per_atom_in_ranges_from_the_fermi_level": {"−1.5 to 0 eV": 0.65, "−0.3 to 0 eV": 0.59, "0 to 0.3 eV": 0.64, "0 to 1.5 eV": 0.82}, "shares_at_the_fermi_level_percent": {"Ni 3d": 37, "Sc 3d": 34, "Al 3p": 6, "the rest": 24}, "states_at_the_fermi_level_per_eV_per_atom_of_its_element": {"Sc 3d": 0.5, "Ni 3d": 0.43, "Al 3p": 0.33}}, "ground_state": {"method": "r²SCAN", "program": "our DFT code", "energy_above_hull_meV_per_atom": 59, "magnetic_order": "none"}, "notes_on_the_results": {"notes": ["Within 1.5 eV of the Fermi level the density of states, per eV and atom and averaged over about 0.1 eV, is highest (1.67) at the lower end of that range. Within 1.5 eV of the Fermi level it is lowest (0.43) at −0.80 eV."]}, "run_times": {"this_property": ["Our DFT code, r²SCAN single point with density of states (10 atoms, 363 k-points, 2,205-point k-mesh for the density of states): 15 s on 16 vCPUs (AMD EPYC)."]}}